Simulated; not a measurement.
{"formula": "SrCaZnP2", "space_group": "Cmc2_1", "property": "band gap", "method": {"name": "HSE06, without phonons or spin–orbit coupling, but for the values that name the coupling", "program": "dft", "known_error": "In our tests on 150 semiconductors to which it gave 1 to 4 eV, HSE06 missed the measured gap by 0.3 eV on average, and was up to about 1 eV too narrow in ionic ones."}, "notes": ["HSE06's band edges were sought on its k-mesh, at points where the ground state's bands lie at or near their edges, and where its own levels pointed to a narrower gap. So a place that symmetry doesn't fix is usually taken from those bands, and is only rough.", "Coordinates of k are in the reciprocal axes of the conventional cell."], "values": {"band_gap_eV": 1.0, "gap_type": "indirect", "valence_top_at": "Γ", "conduction_bottom_at": "near k = (0.46, 0.98, 0)", "least_direct_gap_eV": 1.61, "least_direct_gap_at": "Γ", "band_gap_with_spin_orbit_eV": 0.99}, "structure": {"cell": {"a": 4.075, "b": 16.369, "c": 7.348}, "sites": [["Sr", "4a", 0, 0.0315, 0], ["Ca", "4a", 0, 0.2065, 0.33], ["Zn", "4a", 0, 0.3789, 0.1061], ["P", "4a", 0, 0.171, 0.7285], ["P", "4a", 0, 0.4235, 0.7988]], "relaxed_in": "r²SCAN", "starting_structure": "a calculated one, made by putting other elements into a structure from the Materials Project or the Crystallography Open Database and relaxing it with the learned potential PET-OMat"}, "ground_state": {"method": "r²SCAN", "program": "dft", "energy_above_hull_meV_per_atom": 62, "band_gap_eV": 0.61, "magnetic_order": "none"}, "notes_on_the_results": {"notes": ["The gap with spin–orbit coupling is HSE06's, less the 0.01 eV that the coupling takes from the gap in r²SCAN on this structure.", "The remaining notes are on the crystal's structure and ground state.", "The crystal lies 62 meV per atom above another structure of this formula, one from OQMD in space group Cmc2_1 too but with its atoms arranged differently."]}, "run_times": {"this_property": ["HSE06 single point with band energies (10 atoms, 80 k-points, bands at 2 k-points): 35 s on 16 vCPUs (AMD EPYC).", "r²SCAN+SOC single point with band energies (10 atoms, 60 k-points, with a search for the band edges over many further k-points): 30 s on 16 vCPUs (AMD EPYC).", "Together these used 17 vCPU-minutes.", "Of these, the runs added for a study of the band edges with spin–orbit coupling (methods run: r²SCAN+SOC) used 8.0 vCPU-minutes.", "A calculation may also rest on runs that weren't added for it."]}}